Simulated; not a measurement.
{"formula": "YScMo2", "space_group": "P4mm", "property": "electric field gradients and quadrupole couplings", "method": {"name": "r²SCAN", "program": "dft", "known_error": "In our tests on 74 crystals, 83 quadrupole couplings of various elements lay typically 10% from the measured ones, and within 25% four times in five, though small ones can be far off."}, "notes": ["The gradients are for atoms at rest. Vzz is the tensor's principal value of largest size. A coupling is the size of eQVzz/h, for the isotope's tabulated quadrupole moment Q (Stone, IAEA, INDC(NDS)-0833, 2021). A site's number counts its element's sites in the structure's order."], "caution": "Some of these results are doubtful; see the notes after them.", "values": {"sites": {"Y": {"Vzz_1e21_V_per_m2": -5.04, "asymmetry": 0.0}, "Sc": {"Vzz_1e21_V_per_m2": 0.48, "asymmetry": 0.0, "Vzz_axis": "along c (towards a neighbouring Mo)", "isotope": "45Sc", "quadrupole_coupling_size_MHz": 2.53, "highest_NQR_line_MHz": 0.542}, "Mo1": {"Vzz_1e21_V_per_m2": 7.32, "asymmetry": 0.0, "isotope": "95Mo", "quadrupole_coupling_size_MHz": 3.89, "highest_NQR_line_MHz": 1.17}, "Mo2": {"Vzz_1e21_V_per_m2": 6.55, "asymmetry": 0.0, "isotope": "95Mo", "quadrupole_coupling_size_MHz": 3.49, "highest_NQR_line_MHz": 1.05}}}, "structure": {"cell": {"a": 3.257, "c": 7.991}, "sites": [["Y", "1a", 0, 0, 0], ["Sc", "1b", 0.5, 0.5, 0.3581], ["Mo", "1a", 0, 0, 0.5769], ["Mo", "1b", 0.5, 0.5, 0.7449]], "relaxed_in": "r²SCAN", "starting_structure": "a calculated one from the Alexandria database"}, "ground_state": {"method": "r²SCAN", "program": "dft", "energy_above_hull_meV_per_atom": 113, "magnetic_order": "none"}, "notes_on_the_results": {"notes": ["At Y, Mo1 and Mo2, a coarser mesh of k-points may change the gradient by up to a quarter, or by 0.04 × 10²¹ V/m² where it is small."]}, "run_times": {"this_property": ["r²SCAN single point with electric field gradients (4 atoms, 11,520 k-points): 18 s on 16 vCPUs (AMD EPYC).", "r²SCAN single point with electric field gradients (4 atoms, 4,536 k-points): 26 s on 4 vCPUs (AMD EPYC).", "Together these used 6.5 vCPU-minutes."]}}